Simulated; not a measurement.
{"subject": "A step of wet etching: the Si–O bond of Si(C₂H₅)(OH)₂–OSiH₃, attacked in water by water, with 3 further water molecules", "context": "The cluster is a free molecule that stands for one site of a low-k film or a silane's monolayer, with no lattice to hold it. The etchant is met in rinses and every aqueous bath. Clusters and etchants are crossed systematically, so this needn't be a workable etch, and one step's rate isn't a film's etch rate.", "cluster_smiles": "CC[Si:1](O)(O)[O:2][SiH3]", "etchant_smiles": "[OH2:3]", "numbered_atoms": "1 is the centre, 2 leaves it, and 3 or an atom like it attacks. Protons on N, O, S and halogens are free to move, so the names are of the starting forms.", "total_charge": 0, "method": {"search": "A learned potential (OrbMol-v2), with a correction for the solvent that we fitted to DFT, searched at random for the complexes, intermediates and saddles, with protons passing directly or by way of the other molecules. It kept only paths on which the named etchant breaks the named bond, though a water may bind the centre too, and which leave the cluster's other bonds whole. So an attack by another of the molecules, on another bond or on a capping group may be faster. Most of that search ran on a quicker network that we taught to copy the potential, which then refined the lowest. All structures are closed shells, so no path by way of radicals, or of the solid's own electrons and holes, was searched.", "structures_and_vibrations": "B3LYP-D4 in PySCF, in a C-PCM continuum of water with SMD's radii (but at least 2 Å for metals), then converged the lowest candidates, followed each saddle downhill to both its ends by relaxations in short steps, and gave the vibrations, by differences of its forces. Its basis is def2-SVP on H to F, and def2-TZVP on heavier atoms without the main groups' f functions, with diffuse functions on N, chalcogens and halogens. Every structure, vibration and energy here is from DFT or beyond. ", "energies": "Final energies are single points by PySCF, in the def2-TZVPD basis with density fitting, in SMD's continuum of water at 25 °C, with SMD18's radii for Br and I and at least 2 Å for each metal. Elements past Kr have def2's scalar-relativistic core potentials, and there is no other relativity, no spin–orbit coupling and no counterpoise correction. The second continuum is C-PCM, with 1.2 times the van der Waals radii (1.32 Å for H, and at least 2.4 Å for metals) and no surface tensions. The values in a vacuum are on the same structures. There most ions with two or more negative charges don't bind their last electrons, which only the basis holds in. CCSD(T) is a composite estimate of its basis limit in a vacuum, with ωB97M-V's solvation energy added: Hartree–Fock in quadruple zeta, MP2's correlation extrapolated from triple and quadruple zeta (both by PySCF), and Psi4's DLPNO-CCSD(T) less its local MP2 in triple zeta, with its normal cut-offs, but for a tight one on pairs and looser ones on triples. The bases are jun-cc-pV(n+d)Z for H, B to F and Al to Cl, cc-pwCVnZ for the d block, and aug-cc-pwCVnZ less its highest diffuse shell for the heavier p block, with core potentials from Cu on. The d block's outer cores and the heavier p block's d shells are correlated, and other cores are frozen. On 14 small reactions of ours, the local approximation was 0.014 eV (0.6% of their mean size) from canonical CCSD(T) on average, and at most 0.04 eV (3%), and bound every complex a little too weakly.", "charges_and_bond_orders": "Charges, Wiberg's bond orders (both in intrinsic atomic orbitals) and frontier levels are ωB97M-V's in SMD. Atoms are numbered by their lines in that point's own structure, and angles are in degrees.", "free_energies": "A free energy adds to each method's energy the zero-point and thermal terms of a rigid rotor and harmonic oscillator, with Grimme's free-rotor entropy for soft modes, at 1 mol/L. Each state is the lowest arrangement that was found for it, with no symmetry number or entropy of conformers, so values are for one bond. Changes of conformer and of hydrogen bonds, the moves of protons away from an intermediate's centre or within the reactants' and products' complexes, and a metal's uptake of water are all taken to be fast.", "barriers_and_rates": "The barrier is the largest rise in free energy along the path, from the separate reactants, their complex, or any intermediate that is reached before that rise's top. B3LYP-D4, with estimated thermal terms, judges which minima off the path are so reached. But where such a minimum seemed deep enough to raise the barrier, and its way in lay within about 30 kJ/mol of that top, ωB97M-V at 25 °C settles it for all methods. Every method's barrier is along the path that is lowest by ωB97M-V, which needn't be its own lowest. Rates are Eyring's, with no tunnelling or recrossing. The continuum is that of pure water at 25 °C at every temperature, which is a rough stand-in for a hot or concentrated bath, and its own entropy is counted in the energy. Bringing molecules together costs a gas's entropy here, so a barrier from the separate reactants probably grows too fast with temperature, by roughly 15 kJ/mol in 100 K, and these rates give no reliable activation energy."}, "known_errors": "These calculations missed their check against measurements, in every method. On 31 measured rates of molecules in water, ωB97M-V's barriers are 13 kJ/mol (17%) off on average, which is over a hundredfold in rate. It orders 49 of 53 clearly different pairs of molecules' rates rightly, but its differences are about as far off as the measured ones are large. Against 19 etch rates of Si, Ge and their compounds, each taken as one site's barrier, it's 27 kJ/mol (30%) off, and orders only 16 of 21 clear pairs rightly, so it doesn't predict selectivities. Its 22 activation energies are 30 kJ/mol (51%) too low on average. No molecule tested an oxidation, fluoride's attack on Si, or any bond of Si or Ge but Si–O, and nothing tested HfO₂, ZrO₂, a low-k film or any III–V compound but AlN. For Si–O bonds, ωB97M-V's barriers are 13 kJ/mol (19%) too high on average for four methylsiloxanes with H₃O⁺ and OH⁻, but 30 (30%) too low against six etch rates of silica. In our own tests, three new searches in place of the one, with an earlier and less thorough way of following them up, moved 102 barriers by 4 kJ/mol (6%) on average, 13 of them by over 10, and by at most 26. Converging and vibrating the structures again in a triple-zeta basis on every atom moved 21 smaller cases' barriers by 1.2 kJ/mol (1.4%) on average, and by at most 4. The forces leave out the grid's response. Adding it, on a finer grid, moved 34 structures' free energies by 0.3 kJ/mol on average (0.4% of a typical barrier), and by at most 3.", "separate_reactants": {"about": "The zero of every level is the cluster alone at 1 mol/L, and the etchant together with its waters at 13.8 mol/L, which is pure water's 55.3 shared among such clusters, each in the continuum.", "cluster": {"centre": "Si3", "centre's_charge": 1.85, "centre's_neighbours": [{"atoms": "Si3–O6", "group": "O(Si), which leaves", "length_ang": 1.635, "bond_order": 0.72, "charge": -1.02, "hydrogen_bonds_accepted": 0}, {"atoms": "Si3–C2", "group": "CH₂(C)", "length_ang": 1.848, "bond_order": 0.78, "charge": -0.75, "angle_from_the_leaving_atom": 112}, {"atoms": "Si3–O4", "group": "OH", "length_ang": 1.654, "bond_order": 0.74, "charge": -0.92, "hydrogen_bonds_accepted": 0, "angle_from_the_leaving_atom": 104}, {"atoms": "Si3–O5", "group": "OH", "length_ang": 1.647, "bond_order": 0.76, "charge": -0.91, "hydrogen_bonds_accepted": 0, "angle_from_the_leaving_atom": 110}], "highest_filled_eV": -10.546, "lowest_empty_eV": 0.772}, "etchant_with_its_waters": {"molecules": "4 H₂O", "highest_filled_eV": -11.552}}, "mechanism": "associative: the centre takes a new group, and the bond breaks afterwards", "lowest_path_found": [{"point": "the reactants' complex", "molecules": "Si₂C₂H₁₀O₃ + 4 H₂O", "free_energy_at_25_C_kJ_per_mol": {"ωB97M-V": 13.9, "PBE0-D3(BJ)": 10.0, "r²SCAN-D4": 8.5, "LC-ωPBE-D3(BJ)": 15.2, "ωB97M-V in C-PCM": 13.3}, "energy_without_thermal_terms_by_ωB97M-V_kJ_per_mol": -39.9, "centre": "Si3", "centre's_charge": 1.82, "centre's_neighbours": [{"atoms": "Si3–O6", "group": "O(Si), which leaves", "length_ang": 1.64, "bond_order": 0.72, "charge": -1.01, "hydrogen_bonds_accepted": 0}, {"atoms": "Si3–C2", "group": "CH₂(C)", "length_ang": 1.849, "bond_order": 0.79, "charge": -0.73, "angle_from_the_leaving_atom": 110}, {"atoms": "Si3–O4", "group": "OH", "length_ang": 1.644, "bond_order": 0.77, "charge": -0.93, "hydrogen_bonds_accepted": 0, "angle_from_the_leaving_atom": 111}, {"atoms": "Si3–O5", "group": "OH", "length_ang": 1.654, "bond_order": 0.73, "charge": -0.91, "hydrogen_bonds_accepted": 1, "angle_from_the_leaving_atom": 104}]}, {"point": "saddle 1", "what": "Between the two ends of its descents, Si3–O8 forms, H22 moves from O8 to O11 and H29 moves from O11 to O10.", "unstable_mode_per_cm": "700i", "that_mode_mostly_changes": ["O11–H29", "O10–H29"], "free_energy_at_25_C_kJ_per_mol": {"ωB97M-V": 106.5, "PBE0-D3(BJ)": 98.9, "r²SCAN-D4": 88.5, "LC-ωPBE-D3(BJ)": 105.0, "ωB97M-V in C-PCM": 112.0}, "energy_without_thermal_terms_by_ωB97M-V_kJ_per_mol": 45.9, "note": "By ωB97M-V, with the thermal terms, it lies under a neighbouring minimum, and so is no barrier from that side.", "centre": "Si3", "centre's_charge": 1.75, "centre's_neighbours": [{"atoms": "Si3–O6", "group": "O(Si), which leaves", "length_ang": 1.773, "bond_order": 0.54, "charge": -1.04, "hydrogen_bonds_accepted": 0}, {"atoms": "Si3–C2", "group": "CH₂(C)", "length_ang": 1.887, "bond_order": 0.75, "charge": -0.71, "angle_from_the_leaving_atom": 94}, {"atoms": "Si3–O4", "group": "OH", "length_ang": 1.71, "bond_order": 0.66, "charge": -0.87, "hydrogen_bonds_accepted": 1, "angle_from_the_leaving_atom": 89}, {"atoms": "Si3–O5", "group": "OH", "length_ang": 1.715, "bond_order": 0.65, "charge": -0.87, "hydrogen_bonds_accepted": 1, "angle_from_the_leaving_atom": 90}, {"atoms": "Si3–O8", "group": "OH", "length_ang": 1.849, "bond_order": 0.48, "charge": -0.87, "hydrogen_bonds_accepted": 1, "angle_from_the_leaving_atom": 173}], "other_changing_bonds": [{"atoms": "O8–H22", "length_ang": 1.459, "bond_order": 0.24}, {"atoms": "O10–H29", "length_ang": 1.209, "bond_order": 0.42}, {"atoms": "O11–H22", "length_ang": 1.057, "bond_order": 0.6}, {"atoms": "O11–H29", "length_ang": 1.213, "bond_order": 0.42}]}, {"point": "intermediate 1", "what": "an adduct", "molecules": "Si₂C₂H₁₁O₄⁻ + H₃O⁺ + 2 H₂O", "free_energy_at_25_C_kJ_per_mol": {"ωB97M-V": 110.9, "PBE0-D3(BJ)": 105.1, "r²SCAN-D4": 96.6, "LC-ωPBE-D3(BJ)": 111.0, "ωB97M-V in C-PCM": 116.7}, "energy_without_thermal_terms_by_ωB97M-V_kJ_per_mol": 41.9, "centre": "Si3", "centre's_charge": 1.76, "centre's_neighbours": [{"atoms": "Si3–O6", "group": "O(Si), which leaves", "length_ang": 1.78, "bond_order": 0.53, "charge": -1.04, "hydrogen_bonds_accepted": 0}, {"atoms": "Si3–C2", "group": "CH₂(C)", "length_ang": 1.888, "bond_order": 0.75, "charge": -0.71, "angle_from_the_leaving_atom": 93}, {"atoms": "Si3–O4", "group": "OH", "length_ang": 1.714, "bond_order": 0.65, "charge": -0.87, "hydrogen_bonds_accepted": 1, "angle_from_the_leaving_atom": 88}, {"atoms": "Si3–O5", "group": "OH", "length_ang": 1.729, "bond_order": 0.63, "charge": -0.85, "hydrogen_bonds_accepted": 1, "angle_from_the_leaving_atom": 89}, {"atoms": "Si3–O8", "group": "OH", "length_ang": 1.816, "bond_order": 0.52, "charge": -0.9, "hydrogen_bonds_accepted": 1, "angle_from_the_leaving_atom": 173}]}, {"point": "saddle 2", "what": "Between the two ends of its descents, Si3–O6 breaks and H24 moves from O9 to O6.", "unstable_mode_per_cm": "501i", "that_mode_mostly_changes": ["O6–H24", "O9–H24"], "free_energy_at_25_C_kJ_per_mol": {"ωB97M-V": 107.5, "PBE0-D3(BJ)": 102.5, "r²SCAN-D4": 95.4, "LC-ωPBE-D3(BJ)": 107.0, "ωB97M-V in C-PCM": 112.6}, "energy_without_thermal_terms_by_ωB97M-V_kJ_per_mol": 49.4, "note": "By ωB97M-V, with the thermal terms, it lies under a neighbouring minimum, and so is no barrier from that side.", "centre": "Si3", "centre's_charge": 1.76, "centre's_neighbours": [{"atoms": "Si3–O6", "group": "O(Si), which leaves", "length_ang": 1.933, "bond_order": 0.39, "charge": -0.93, "hydrogen_bonds_accepted": 1}, {"atoms": "Si3–C2", "group": "CH₂(C)", "length_ang": 1.886, "bond_order": 0.75, "charge": -0.71, "angle_from_the_leaving_atom": 93}, {"atoms": "Si3–O4", "group": "OH", "length_ang": 1.7, "bond_order": 0.67, "charge": -0.87, "hydrogen_bonds_accepted": 1, "angle_from_the_leaving_atom": 84}, {"atoms": "Si3–O5", "group": "OH", "length_ang": 1.766, "bond_order": 0.59, "charge": -0.96, "hydrogen_bonds_accepted": 0, "angle_from_the_leaving_atom": 171}, {"atoms": "Si3–O11", "group": "OH", "length_ang": 1.699, "bond_order": 0.68, "charge": -0.87, "hydrogen_bonds_accepted": 1, "angle_from_the_leaving_atom": 85}], "other_changing_bonds": [{"atoms": "O6–H24", "length_ang": 1.257, "bond_order": 0.37}, {"atoms": "O9–H24", "length_ang": 1.168, "bond_order": 0.46}]}, {"point": "the products' complex", "molecules": "SiC₂H₈O₃ + SiH₄O + 3 H₂O", "free_energy_at_25_C_kJ_per_mol": {"ωB97M-V": 29.8, "PBE0-D3(BJ)": 23.5, "r²SCAN-D4": 23.0, "LC-ωPBE-D3(BJ)": 30.7, "ωB97M-V in C-PCM": 32.3}, "energy_without_thermal_terms_by_ωB97M-V_kJ_per_mol": -24.8, "centre": "Si3", "centre's_charge": 1.83, "centre's_neighbours": [{"atoms": "Si3–O6", "group": "OH(Si), which leaves", "length_ang": 3.692, "bond_order": 0, "charge": -0.91, "hydrogen_bonds_accepted": 1}, {"atoms": "Si3–C2", "group": "CH₂(C)", "length_ang": 1.85, "bond_order": 0.79, "charge": -0.74}, {"atoms": "Si3–O4", "group": "OH", "length_ang": 1.672, "bond_order": 0.69, "charge": -0.88, "hydrogen_bonds_accepted": 1}, {"atoms": "Si3–O5", "group": "OH", "length_ang": 1.637, "bond_order": 0.78, "charge": -0.93, "hydrogen_bonds_accepted": 0}, {"atoms": "Si3–O8", "group": "OH", "length_ang": 1.642, "bond_order": 0.77, "charge": -0.94, "hydrogen_bonds_accepted": 0}]}], "barrier": {"at_25_C_kJ_per_mol": {"ωB97M-V": 110.9, "PBE0-D3(BJ)": 105.1, "r²SCAN-D4": 96.6, "LC-ωPBE-D3(BJ)": 111.0, "ωB97M-V in C-PCM": 116.7}, "range_over_the_methods_kJ_per_mol": 20.1, "that_range_as_percent_of_ωB97M-V's_barrier": 18, "by_ωB97M-V_it_runs": "from the separate reactants to intermediate 1", "its_parts_by_ωB97M-V_kJ_per_mol": {"energy_in_a_vacuum": 30.9, "the_continuum": 11.0, "zero_point_energy": 15.7, "thermal_enthalpy": -6.6, "minus_T_times_entropy": 59.9}, "the_same_rise_by_the_structures'_B3LYP-D4_kJ_per_mol": 116.4}, "rates": [{"celsius": 25, "barrier_by_ωB97M-V_kJ_per_mol": 110.9, "log10_of_the_rate_per_second_in_pure_water": {"ωB97M-V": -6.6, "PBE0-D3(BJ)": -5.6, "r²SCAN-D4": -4.1, "LC-ωPBE-D3(BJ)": -6.7, "ωB97M-V in C-PCM": -7.6}}, {"celsius": 80, "barrier_by_ωB97M-V_kJ_per_mol": 122.0, "log10_of_the_rate_per_second_in_pure_water": {"ωB97M-V": -5.2, "PBE0-D3(BJ)": -4.3, "r²SCAN-D4": -3.1, "LC-ωPBE-D3(BJ)": -5.2, "ωB97M-V in C-PCM": -6.0}}, {"celsius": 160, "barrier_by_ωB97M-V_kJ_per_mol": 138.4, "log10_of_the_rate_per_second_in_pure_water": {"ωB97M-V": -3.7, "PBE0-D3(BJ)": -3.0, "r²SCAN-D4": -2.0, "LC-ωPBE-D3(BJ)": -3.7, "ωB97M-V in C-PCM": -4.4}}], "net_reaction": {"about": "That bond's reaction with the neutral reagent, between separate molecules in the continuum with no explicit water, each at 1 mol/L but for water, which is pure. Against eight measured equilibria, ωB97M-V's net reactions are 28 kJ/mol (109%) too favourable for the four in which HF replaces a borate's OH, and 6 (47%) off on average for the rest.", "smiles": "CC[Si](O)(O)O[SiH3] + O >> CC[Si](O)(O)O + O[SiH3]", "free_energy_at_25_C_kJ_per_mol": {"ωB97M-V": 6.6, "PBE0-D3(BJ)": 7.0, "r²SCAN-D4": 5.7, "LC-ωPBE-D3(BJ)": 8.8, "CCSD(T)": 8.4, "ωB97M-V in C-PCM": 7.5}, "energy_without_thermal_terms_by_ωB97M-V_kJ_per_mol": 20.6}, "other_saddles_or_held_points": {"about": "These are the structures' own B3LYP-D4 energies, with no thermal terms, above the reactants' complex. None is on the paths above.", "list": [{"between": ["the reactants' complex", "an adduct"], "is_a_saddle": true, "energy_kJ_per_mol": 70.0, "changing_bonds_ang": ["Si–O 2.32"]}, {"between": ["the products' complex", "an adduct"], "is_a_saddle": true, "energy_kJ_per_mol": 114.7, "changing_bonds_ang": ["Si–O 1.84", "O–H 1.53", "O–H 1.54", "O–H 1.03", "O–H 1.23", "O–H 1.03", "O–H 1.19"]}, {"between": ["the reactants' complex", "the products' complex"], "is_a_saddle": true, "energy_kJ_per_mol": 121.1, "changing_bonds_ang": ["Si–O 1.87", "O–H 1.56", "O–H 1.02", "O–H 1.20", "O–H 1.57", "O–H 1.02", "O–H 1.22"]}]}, "starts_in_the_search": 9491, "series": ["Si(OH)₂R–OSiH₃, in which what changes is the group R on the centre", "Si(C₂H₅)(OH)₂–OSiH₃ with each etchant"], "structures_ang": {"the separate cluster": ["C 0.124 -1.518 -1.472", "C 1.119 -0.383 -1.182", "Si 0.474 0.916 -0.036", "O -0.852 1.711 -0.622", "O 1.714 1.959 0.257", "O -0.049 0.277 1.375", "Si -1.311 -0.297 2.260", "H -0.164 -2.048 -0.550", "H -0.801 -1.138 -1.935", "H 0.556 -2.263 -2.159", "H 2.049 -0.786 -0.744", "H 1.422 0.115 -2.121", "H -0.787 2.138 -1.489", "H 1.558 2.733 0.820", "H -1.802 0.764 3.173", "H -0.834 -1.451 3.057", "H -2.413 -0.728 1.367"], "the reactants' complex": ["C 0.670 3.197 0.767", "C -0.633 2.744 0.086", "Si -0.751 0.923 -0.212", "O -0.755 0.153 1.241", "O 0.474 0.333 -1.155", "O -2.116 0.580 -1.053", "Si -3.269 -0.526 -1.438", "O 0.043 -2.344 -1.715", "O -0.133 -2.500 0.991", "O 2.386 -1.794 1.833", "O 2.859 0.207 0.039", "H 0.800 2.718 1.750", "H 1.553 2.942 0.158", "H 0.682 4.287 0.925", "H -0.756 3.251 -0.887", "H -1.507 3.042 0.693", "H -0.594 -0.822 1.237", "H 1.383 0.316 -0.740", "H -3.038 -1.028 -2.814", "H -4.596 0.132 -1.374", "H -3.233 -1.664 -0.487", "H 0.826 -2.762 -2.105", "H 0.262 -1.384 -1.656", "H -0.101 -2.604 0.005", "H -0.684 -3.222 1.329", "H 1.503 -2.150 1.572", "H 2.997 -2.541 1.744", "H 2.734 -0.506 0.718", "H 2.995 1.021 0.549"], "saddle 1": ["C 0.193 3.163 0.765", "C -0.675 2.398 -0.250", "Si -0.354 0.539 -0.204", "O 0.873 -0.156 0.763", "O -1.264 -0.484 -1.238", "O -1.512 0.241 1.104", "Si -1.452 -0.136 2.680", "O 0.931 0.642 -1.530", "O 0.798 -2.910 0.857", "O 0.084 -2.746 -1.698", "O 1.978 -1.450 -2.440", "H 1.268 3.023 0.564", "H -0.006 4.248 0.742", "H 0.009 2.817 1.795", "H -0.491 2.798 -1.262", "H -1.740 2.577 -0.030", "H 1.755 -0.064 0.373", "H -2.097 -0.734 -0.810", "H -2.814 0.019 3.262", "H -1.028 -1.545 2.922", "H -0.533 0.743 3.456", "H 1.592 -0.526 -2.103", "H 0.657 1.205 -2.267", "H 0.810 -1.924 0.944", "H 0.129 -3.211 1.490", "H -0.541 -1.967 -1.599", "H 0.319 -2.972 -0.748", "H 2.042 -1.402 -3.408", "H 1.066 -2.187 -2.129"], "intermediate 1": ["C 0.133 3.196 0.697", "C -0.675 2.413 -0.354", "Si -0.332 0.558 -0.274", "O 0.855 -0.134 0.752", "O -1.235 -0.505 -1.295", "O -1.533 0.284 1.011", "Si -1.525 -0.074 2.592", "O 0.961 0.619 -1.548", "O 0.717 -2.874 0.838", "O 0.021 -2.724 -1.640", "O 2.045 -1.531 -2.571", "H 1.218 3.065 0.552", "H -0.075 4.278 0.653", "H -0.101 2.858 1.719", "H -0.443 2.806 -1.358", "H -1.752 2.583 -0.190", "H 1.745 -0.064 0.377", "H -2.080 -0.729 -0.876", "H -2.903 0.097 3.129", "H -1.120 -1.483 2.865", "H -0.625 0.807 3.387", "H 1.711 -0.660 -2.175", "H 0.720 1.183 -2.295", "H 0.758 -1.889 0.947", "H 0.034 -3.172 1.460", "H -0.557 -1.876 -1.569", "H 0.264 -2.929 -0.666", "H 2.871 -1.736 -2.106", "H 0.901 -2.366 -2.066"], "saddle 2": ["C -3.045 -0.684 -1.057", "C -1.986 0.428 -1.145", "Si -0.803 0.470 0.322", "O -0.578 -0.898 1.305", "O -1.985 1.076 1.486", "O 0.661 -0.264 -0.705", "Si 0.677 -1.168 -2.090", "O 1.768 -1.455 2.567", "O 2.796 -0.314 0.443", "O 2.855 2.290 0.783", "O 0.206 1.827 0.490", "H -2.586 -1.685 -1.081", "H -3.761 -0.630 -1.894", "H -3.624 -0.614 -0.122", "H -1.465 0.374 -2.115", "H -2.494 1.409 -1.155", "H -1.229 -0.905 2.023", "H -2.559 1.776 1.149", "H 1.986 -1.864 -2.145", "H -0.410 -2.175 -2.090", "H 0.541 -0.316 -3.298", "H -0.190 2.465 1.102", "H 1.902 -2.414 2.614", "H 1.768 -0.282 -0.110", "H 2.575 -0.755 1.319", "H 2.997 0.652 0.629", "H 3.224 2.767 0.023", "H 1.881 2.221 0.607", "H 0.879 -1.331 2.144"], "the products' complex": ["C 0.982 -1.843 -3.450", "C 1.382 -2.233 -2.017", "Si 0.667 -1.151 -0.698", "O 1.111 0.452 -0.870", "O 1.281 -1.610 0.749", "O -2.271 0.744 0.490", "Si -2.199 2.290 -0.097", "O -0.971 -1.249 -0.775", "O 1.593 2.067 1.319", "O 0.808 0.019 2.884", "O -1.893 0.316 3.062", "H 1.293 -0.813 -3.691", "H 1.448 -2.509 -4.194", "H -0.109 -1.898 -3.594", "H 2.481 -2.212 -1.906", "H 1.078 -3.273 -1.804", "H 0.752 0.941 -1.626", "H 1.102 -1.071 1.560", "H -1.770 2.193 -1.511", "H -1.224 3.103 0.674", "H -3.528 2.949 -0.028", "H -2.176 0.583 1.477", "H -1.493 -0.548 -0.308", "H 1.423 1.562 0.490", "H 0.947 2.790 1.309", "H 1.361 -0.093 3.672", "H -0.915 0.166 3.093", "H -2.291 -0.518 3.357", "H 1.130 0.847 2.433"]}, "run_times": ["search by a learned potential (OrbMol-v2) plus a model of solvation (29 atoms): 860 s on 32 vCPUs (AMD EPYC).", "convergence of saddles, with the descents to their ends, by B3LYP-D4 in C-PCM water, in PySCF, 5 runs (29 atoms): 599 to 764 s each on 8 vCPUs (AMD EPYC, Intel Xeon).", "relaxation of the lowest candidates by B3LYP-D4 in C-PCM water, in PySCF, 3 runs (29 atoms): 349 to 376 s each on 8 vCPUs (AMD EPYC, Intel Xeon).", "vibrations by B3LYP-D4 in C-PCM water, in PySCF, 6 runs (17 to 29 atoms): 206 to 1,098 s each on 16 vCPUs (AMD EPYC, Intel Xeon).", "def2-TZVPD single points in PySCF, in four functionals in SMD water, and in ωB97M-V also in C-PCM and a vacuum, 12 runs (3 to 29 atoms): 18 to 1,177 s each on 4 vCPUs (AMD EPYC, Intel Xeon).", "search by a learned potential (OrbMol-v2) plus a model of solvation, 3 runs (12 to 17 atoms): 41 to 287 s each on 16 vCPUs (AMD EPYC, Intel Xeon).", "relaxation of the lowest candidates by B3LYP-D4 in C-PCM water, in PySCF, 5 runs (3 to 17 atoms): 17 to 283 s each on 4 vCPUs (AMD EPYC, Intel Xeon).", "vibrations by B3LYP-D4 in C-PCM water, in PySCF, 4 runs (3 to 14 atoms): 7 to 246 s each on 4 vCPUs (AMD EPYC, Intel Xeon).", "search by a learned potential (OrbMol-v2) plus a model of solvation, 2 runs (3 to 6 atoms): 10 to 18 s each on 4 vCPUs (AMD EPYC)."]}